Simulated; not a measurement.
{"formula": "CsNaTlSb", "space_group": "R3m", "property": "refractive index and optical absorption", "method": {"name": "r²SCAN+rVV10 by independent particles, moved to HSE06's gap, without excitons, local fields, phonons or spin–orbit coupling", "program": "dft", "known_error": "In our tests on 54 crystals with direct gaps over 1.2 eV, it missed the refractive index measured below the gap by 3% on average, while Abbe numbers were about a quarter too high, and absorption near the edge was often only half the measured."}, "notes": ["The onsets share the error of HSE06's gap. In our tests on 56 compounds of Tl, Pb or Bi, HSE06 without spin–orbit coupling missed the measured gap by 0.5 eV on average, and was usually too wide.", "Coordinates of k are in the reciprocal axes of the conventional cell.", "The remaining notes are on the crystal's structure and ground state.", "Without spin–orbit coupling, a narrow gap in r²SCAN+rVV10 of a compound of Sb, Te, Hg or Tl can be too wide as well as too narrow.", "With spin–orbit coupling a gap in r²SCAN+rVV10 is usually too narrow, so it needn't be nearer the real one than the gap without."], "caution": "Some of these results are doubtful; see the notes after them.", "structure": {"cell": {"a": 5.186, "c": 20.263}, "sites": [["Cs", "3a", 0, 0, 0], ["Na", "3a", 0, 0, 0.4734], ["Tl", "3a", 0, 0, 0.2104], ["Sb", "3a", 0, 0, 0.8005]], "relaxed_in": "r²SCAN+rVV10", "starting_structure": "a calculated one from the Alexandria database"}, "values": {"refractive_index_at_long_wavelengths": 3.16, "electronic_permittivity": 9.99, "refractive_index_at_589_nm": 4.15, "refractive_index_at_589_nm_by_polarisation": {"across c": 4.59, "along c": 3.13}, "birefringence_at_long_wavelengths": 0.45, "birefringence_at_589_nm": 1.463, "abbe_number": null, "onset_of_direct_absorption_at_1_per_μm_eV": 1.37, "onset_above_band_gap_eV": 0.3, "onset_of_direct_absorption_at_10_per_μm_eV": 1.42, "direct_absorption_at_589_nm_per_μm": 24, "efficiency_of_an_ideal_solar_cell_0.5_μm_thick_by_direct_absorption_percent": 24.1}, "ground_state": {"method": "r²SCAN+rVV10", "program": "dft", "energy_above_hull_meV_per_atom": 38, "magnetic_order": "none"}, "notes_on_the_results": {"notes": ["Every transition is moved up by 0.18 eV, which makes the least direct gap 1.37 eV, as in HSE06. The band gap in HSE06 is 1.07 eV, and without phonons nothing is absorbed between the two.", "The transition across r²SCAN+rVV10's least direct gap, at a point near k = (0.12, 0, 1.04), is allowed: its Kane energy 2|p|²/m is 1.20 eV, as a mean over polarisations (0.97 across c and 1.7 along c).", "Up to 8 eV, the mean ε₂, smoothed by 0.1 eV, has peaks of 20 at 2.6 eV, 3.4 at 6.0 eV and 2.7 at 6.8 eV.", "Light of 589 nm lies above the direct gap, so the index there is the real part of a complex one, which we haven't tested and which can change fast with the wavelength. The mean index rises by 0.3249 from 656 to 486 nm, for an Abbe number of 9.7, which doesn't count, since the crystal absorbs at or near those wavelengths.", "Sunlight (AM1.5G) offers 44.8 mA/cm² above the band gap of 1.07 eV, of which a film 500 nm thick on a mirror, with no reflection at its front, absorbs 33.8 by direct transitions. With only the radiative loss of a perfect absorber with that gap, a film's efficiency would be 24.1%.", "Spin–orbit coupling, which is left out, narrows the least direct gap by 0.42 eV, and may move the onsets by as much. A solar cell's efficiency could be far from this one."]}, "run_times": {"this_property": ["HSE06 single point with band energies (4 atoms, 108 k-points, bands at 6 k-points): 30 s on 16 vCPUs (Intel Xeon).", "r²SCAN+rVV10 single point with independent-particle optics (4 atoms, 196 k-points, 50 bands, k·p interpolation between the k-points): 22 s on 4 vCPUs (Intel Xeon).", "r²SCAN+rVV10 single point with independent-particle optics (4 atoms, 196 k-points, 1 k-point for the optics, 8 empty bands): 20 s on 4 vCPUs (Intel Xeon).", "Together these used 11 vCPU-minutes."]}}